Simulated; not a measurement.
{"formula": "NbRhGa", "space_group": "P6_3/mmc", "property": "optical response and colour of a metal", "method": {"name": "r²SCAN", "program": "dft", "known_error": "In our tests on 21 metals, its reflectance near 633 nm missed the measured one by 4 percentage points in the median, but by 19 to 28 in copper, TiN and AuAl₂, and in an earlier test by 38 in VN."}, "notes": ["The spectrum is that of independent particles, without local fields or spin–orbit coupling. The free electrons' damping isn't calculated, but taken as 0.1 eV. The transitions between bands are smeared by 0.1 eV, and their lifetimes, which would smooth peaks and dips, are left out.", "A reflectance is a flat surface's at normal incidence, and the colour is that of its mirror reflection in daylight. They and ε are means over polarisations. The film is free-standing and has that mean ε, and the sunlight is AM1.5G. The sphere is far smaller than the wavelength, and a value for a range is a mean over photon energy. The dip is the lowest clear local minimum from 390 to 750 nm, and its place is only rough.", "The lowest plasmon is taken as the first energy at which ε₁ rises through zero with an ε₂ under 2, or under 5 if that zero is sharp. The strongest peak of energy loss can lie far higher. Over 8 eV ε₁ often grazes zero, so the plasmon can be many eV wide, and another zero could have counted. Its energy hasn't been tested against measurement."], "structure": {"cell": {"a": 4.457, "c": 5.254}, "sites": [["Nb", "2a", 0, 0, 0], ["Rh", "2c", "1/3", "2/3", 0.25], ["Ga", "2d", "1/3", "2/3", 0.75]], "relaxed_in": "r²SCAN", "starting_structure": "a calculated one from the Open Quantum Materials Database"}, "values": {"unscreened_plasma_energy_of_free_electrons_eV": 5.17, "least_unscreened_plasma_energy_over_polarisations_eV": 4.12, "polarisation_of_plasmon_and_onset": "along c", "lowest_plasmon_eV": 20.9, "interband_onset_eV": null, "reflectance_percent": {"450 nm": 62, "550 nm": 61, "633 nm": 58, "650 nm": 59}, "permittivity_at_633_nm": {"ε1": -2.1, "ε2": 25}, "dip_in_reflectance": {"wavelength_nm": 630, "reflectance_percent": 58}, "interband_ε2": {"0.5 eV": 22, "0.75 eV": 17, "1 eV": 33, "1.25 eV": 58, "1.5 eV": 46, "2 eV": 25, "3 eV": 16, "5 eV": 12}, "plasmonic_quality_−ε1/ε2_at_633_nm": 0.08, "colour_CIELAB": {"L*": 82, "a*": -1, "b*": -1, "C*": 1}, "sunlight_absorbed_by_an_opaque_piece_percent": 38, "daylight_through_a_10_nm_film_percent": 16, "width_of_hyperbolic_range_eV": 0.0, "absorption_of_a_small_sphere_in_water_um2_per_um3": {"400 to 700 nm": 10, "700 to 1350 nm": 3.3}, "mean_interband_ε2_from_800_to_2500_nm": 36}, "ground_state": {"method": "r²SCAN", "program": "dft", "energy_above_hull_meV_per_atom": 0, "magnetic_order": "none"}, "notes_on_the_results": {"notes": ["The free electrons' plasma energy is 5.17 eV (4.1 across c and 6.8 along c). The plasmon is given for light polarised along c, where the crystal conducts best. That polarisation's ε₁ first rises through zero at 0.88 eV, but with an ε₂ of 22 that is too damped to count as a plasmon. The lowest zero that is sharp, or has little loss, is the plasmon at 20.90 eV.", "Up to 8 eV, the mean ε₂ of the transitions between bands has local peaks of 59 at 1.2 eV and 13 at 5.2 eV. For light polarised along c, the ε₂ of the transitions between bands is already over 1 at 0.3 eV, the lowest energy that is looked at, so no onset is given. A clear window, in which it stays under 1 just above the plasmon, is looked for only where the plasmon lies under 5 eV.", "At 633 nm, by axis, ε is 7.8 + 21i across c and −22 + 34i along c. Depending on the polarisation, it reflects 50% across c and 74% along c, a contrast of 24 points.", "Between 0.5 and 5 eV, a small sphere of it in water absorbs with its most prominent peak at 3.64 eV, where its cross-section for each volume is 42 μm² per μm³ and ε is −3.1 + 6.7i for the polarisation that absorbs most. The sphere's plasmon needs ε₁ near −3.5 and a small ε₂.", "From 1.66 eV to 2.78 eV, ε₁ is negative for one polarisation and positive for another, and that is the widest of several such stretches. But to count as hyperbolic it has to be larger in size than ε₂ in both, and no such range is 0.05 eV wide. Within that stretch it comes nearest at 2.00 eV, where ε is 8.4 + 22i across c and −21 + 32i along c."]}, "run_times": {"this_property": ["r²SCAN single point with independent-particle optics (6 atoms, 800 k-points, 93 bands, k·p interpolation between the k-points): 71 s on 4 vCPUs (AMD EPYC)."]}}